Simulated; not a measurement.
{"material": "amorphous SiO₂/largely crystalline HfO₂ with an oxide layer of 75% Ti and 25% Ho", "family": "dipole layers between amorphous silica and largely crystalline hafnia", "design": {"dopant": "Ho", "codopant": "Ti", "share": 75}, "added_cations_1e14_per_cm2": {"Ho": 1.81, "Ti": 5.44}, "method": "Learned potentials made this structure. NEP89 quenched the two films, and PET-MAD relaxed them, and then, with every mass set to 25 u, melted the middle of the stack at 5000 K, held it at 3200 K for 4.5 ps, cooled it to 1400 K in 9 ps and then to 100 K, and relaxed it. r²SCAN in our DFT code at 500 eV (PAW, Γ point, dipole correction) then relaxed it for up to 12 steps, towards 0.12 eV/Å. Atoms tagged 0 stayed where the potentials put them, and those tagged 2 moved as one body. The undoped stacks' and crystalline oxides' values were calculated beforehand in our DFT code, with the same PAW files. A threshold shift is the vacuum step of a blank, which is the same stack with a layer of HfO₂, less this stack's. The learned potential is poor for open 4f shells, so it melted Y in place of Ho, and only the DFT relaxation tells the two apart. There Ho is trivalent, with its 4f electrons held in the core, so their levels are left out of the gap.", "check_against_measurements": "This method missed its check: for six elements, differences between mean shifts were 0.32 V off, where 0.25 was allowed and predicting no change gives 0.44. That supports a large change's direction, and not its size. The other quantities are unchecked. No measured shift was compared for Ho. Measured with Ti alone, in other stacks: about +0.25 V for 1 nm of its oxide (Maeng et al., Applied Physics Letters 96, 082905, 2010).", "limits": "There is no silicon channel, gate metal or fixed charge, and the layer was put at the interface by hand. The potentials have no explicit long-range electrostatics. PET-MAD's energies favour large dipoles more than r²SCAN's do, so it probably exaggerates differences between layers. The slab's free faces can set its gap. The melt's height is fixed by an assumed volume for each oxide, which the added thickness mostly repeats.", "note": "This is one small glass. Its step scatters from glass to glass by 0.6 to 1.2 V, depending on the layer, so only the mean of many is a prediction. A state's shares are as our DFT code divides it among the atoms, and another division would give other shares.", "caution": "Some of these results are doubtful; see the notes after them.", "zero_of_the_shifts": "The blank only adds HfO₂ to HfO₂, which should shift nothing, yet its vacuum step lies 0.26 ± 0.05 V from that of the stack with no layer, for an unknown cause. So the zero of these shifts is unsure by about that much, and those from the blank were mostly more negative than the measured ones. This layer's mean shift is negative from the blank and positive from the stack with no layer, so the calculation doesn't show which way it moves a threshold.", "threshold_shift_of_all_cells_V": {"mean": -0.212, "standard_error": 0.063, "cells": 127, "mean_from_the_stack_with_no_layer": 0.057}, "r2SCAN": {"vacuum_step_hafnia_less_silica_eV": -0.669, "slab_gap_eV": 2.889, "highest_filled_state_shares": {"O": 0.94, "Si": 0.0, "Hf": 0.05, "Ho": 0.0, "Ti": 0.01}, "lowest_empty_state_shares": {"O": 0.18, "Si": 0.0, "Hf": 0.03, "Ho": 0.0, "Ti": 0.79}, "threshold_shift_V": -0.727, "largest_force_left_eV_per_angstrom": 0.446, "dopants": {"Ho": {"effective_coordination_number": 4.03, "oxygen_bond_angstrom": 2.173, "share_of_its_oxygens_on_Si": 0.56, "share_of_its_oxygens_on_Hf": 0.44}, "Ti": {"effective_coordination_number": 4.65, "oxygen_bond_angstrom": 1.9, "share_of_its_oxygens_on_Si": 0.24, "share_of_its_oxygens_on_Hf": 0.62}}, "Si_O_Si_bridges": 44, "oxygens_on_one_Si": 8, "O_O_bonds": 0}, "structure_from_the_learned_potentials": {"cell_angstrom": [10.5, 10.5, 29.0], "elements": "O O Si O Si O O O O O Si Si O O O O O O O Si O O Si O O O O O Si O O O O Si O Si O Si O O Si O O O Si O O O Si O Si Si Si Si Si O O O O O O O O O Si Si Si Si O Si O Si O O O Hf O O O O O O O Hf Hf O O O O O Hf Hf O O O O O O Hf Hf O O Hf O Hf O O Hf Hf O Hf Hf O O Hf O Hf O O Hf O O O O O O Hf O Hf O O Hf O O O Hf O Hf Hf O O Hf Hf O O O Ho O O O O Ti O Ti O O O O O Ti O Ho Ti O Ti Ti O", "tags": "11101100100001111100010011001010101110101001101101000000001100000111111121221212111222211121221111211111122112211222122221212222112211121122211211111111111111111111111", "positions_angstrom": [[5.672, 8.298, 15.185], [10.304, 4.706, 9.61], [2.128, 0.539, 9.496], [2.556, 7.418, 8.702], [1.346, 2.042, 12.163], [9.065, 10.38, 12.215], [2.048, 0.667, 7.874], [3.734, 3.728, 5.941], [0.248, 7.357, 10.059], [0.396, 8.59, 7.657], [4.088, 7.032, 8.351], [5.14, 9.681, 6.822], [4.251, 5.845, 7.264], [1.544, 9.554, 9.849], [4.84, 0.292, 11.841], [8.053, 4.618, 12.501], [10.323, 5.932, 12.202], [3.539, 5.543, 11.639], [7.866, 5.01, 7.552], [4.957, 4.532, 6.625], [5.914, 10.472, 8.024], [8.207, 0.021, 9.306], [1.022, 4.642, 8.515], [4.654, 8.32, 7.561], [6.194, 1.622, 10.147], [6.291, 9.052, 10.219], [7.579, 8.41, 7.853], [7.849, 2.363, 8.291], [8.917, 1.456, 12.336], [9.134, 9.117, 5.78], [6.682, 9.229, 12.813], [1.551, 3.405, 7.603], [7.065, 4.296, 9.936], [1.189, 8.236, 9.005], [2.967, 8.618, 14.805], [10.032, 5.957, 10.6], [4.469, 8.114, 11.81], [7.139, 3.821, 8.371], [4.089, 2.975, 10.939], [9.204, 5.132, 5.409], [2.941, 4.175, 10.992], [6.347, 9.361, 5.747], [3.873, 10.435, 6.149], [2.323, 4.699, 9.548], [5.566, 9.333, 11.667], [7.524, 7.031, 5.666], [6.102, 6.044, 11.786], [1.376, 1.495, 10.562], [2.306, 0.413, 6.291], [3.718, 0.724, 9.654], [7.704, 5.474, 6.003], [7.001, 9.549, 8.847], [0.225, 5.644, 5.796], [2.143, 3.384, 6.061], [7.676, 8.526, 6.227], [5.615, 3.677, 7.842], [6.231, 4.824, 5.597], [2.024, 1.841, 5.558], [4.884, 6.631, 9.656], [8.645, 2.107, 10.86], [0.423, 7.21, 5.34], [0.58, 5.734, 7.39], [1.295, 9.807, 5.625], [1.266, 4.502, 5.232], [0.193, 8.676, 6.065], [4.693, 6.599, 11.268], [7.367, 5.27, 11.189], [7.742, 1.533, 9.687], [8.45, 6.383, 10.582], [6.852, 1.465, 14.67], [2.292, 1.242, 13.167], [4.696, 1.474, 10.689], [9.212, 6.975, 21.933], [0.284, 9.941, 15.996], [7.462, 9.728, 23.707], [5.715, 8.439, 23.327], [4.299, 3.191, 16.431], [2.217, 4.455, 21.744], [2.362, 6.919, 16.498], [3.966, 2.045, 23.766], [5.091, 6.462, 17.016], [3.942, 0.29, 20.081], [8.059, 6.803, 18.174], [9.219, 3.196, 23.332], [0.464, 0.611, 22.233], [5.72, 4.447, 21.747], [0.468, 2.045, 23.76], [10.25, 6.428, 15.16], [4.916, 8.481, 18.744], [7.854, 3.034, 19.566], [9.213, 8.44, 23.326], [9.117, 4.657, 19.462], [3.96, 9.729, 23.701], [7.464, 7.287, 23.754], [4.161, 2.976, 19.563], [4.646, 5.695, 19.95], [3.148, 0.147, 17.114], [7.378, 5.558, 20.188], [7.464, 5.856, 22.227], [9.093, 8.06, 19.384], [7.219, 8.346, 19.863], [6.281, 4.579, 17.988], [1.005, 8.14, 15.3], [7.656, 1.845, 13.302], [2.202, 10.316, 19.204], [3.961, 7.289, 23.753], [3.964, 4.484, 23.699], [2.053, 3.356, 19.796], [4.122, 1.782, 17.786], [0.46, 9.73, 23.698], [3.963, 5.858, 22.227], [5.615, 4.617, 16.079], [5.833, 0.908, 18.174], [7.468, 2.043, 23.768], [3.965, 0.611, 22.239], [0.466, 4.486, 23.695], [5.927, 6.802, 18.884], [5.718, 9.698, 21.749], [2.215, 6.978, 21.929], [5.719, 3.193, 23.334], [2.217, 1.725, 21.945], [9.151, 9.859, 18.378], [5.714, 6.972, 21.937], [10.421, 6.283, 19.872], [2.212, 9.701, 21.743], [9.217, 4.45, 21.744], [2.217, 3.197, 23.329], [5.717, 1.722, 21.952], [5.842, 9.988, 19.583], [7.572, 0.543, 20.186], [9.215, 1.726, 21.948], [7.466, 0.608, 22.24], [2.089, 4.864, 18.684], [2.138, 1.825, 18.582], [10.36, 7.497, 17.512], [2.213, 8.441, 23.323], [7.739, 5.346, 15.634], [5.912, 3.885, 19.781], [0.463, 5.86, 22.222], [7.469, 4.484, 23.702], [9.208, 9.701, 21.747], [9.175, 1.402, 19.315], [1.528, 6.71, 18.301], [0.465, 7.29, 23.749], [7.712, 0.135, 15.226], [1.788, 3.612, 11.955], [9.543, 8.396, 12.124], [8.255, 7.241, 13.623], [9.138, 1.697, 17.184], [4.512, 5.717, 14.719], [10.339, 2.097, 12.748], [8.744, 3.551, 16.154], [1.874, 8.397, 19.176], [8.9, 6.656, 16.472], [0.555, 8.505, 13.489], [9.458, 4.658, 17.459], [9.62, 3.872, 14.702], [0.437, 0.485, 20.074], [7.006, 2.832, 15.623], [4.113, 7.198, 15.594], [5.324, 1.045, 14.624], [3.355, 0.26, 14.752], [9.154, 10.314, 16.551], [10.481, 3.135, 19.726], [7.2, 8.703, 14.507], [9.149, 5.505, 13.707], [8.45, 8.431, 16.014]]}, "structure_after_r2SCAN": {"cell_angstrom": [10.5, 10.5, 29.0], "elements": "O O Si O Si O O O O O Si Si O O O O O O O Si O O Si O O O O O Si O O O O Si O Si O Si O O Si O O O Si O O O Si O Si Si Si Si Si O O O O O O O O O Si Si Si Si O Si O Si O O O Hf O O O O O O O Hf Hf O O O O O Hf Hf O O O O O O Hf Hf O O Hf O Hf O O Hf Hf O Hf Hf O O Hf O Hf O O Hf O O O O O O Hf O Hf O O Hf O O O Hf O Hf Hf O O Hf Hf O O O Ho O O O O Ti O Ti O O O O O Ti O Ho Ti O Ti Ti O", "tags": "11101100100001111100010011001010101110101001101101000000001100000111111121221212111222211121221111211111122112211222122221212222112211121122211211111111111111111111111", "positions_angstrom": [[6.675, 8.544, 15.223], [10.3, 4.667, 9.578], [2.165, 0.53, 9.492], [2.556, 7.418, 8.702], [1.466, 2.092, 12.126], [9.174, 10.261, 12.522], [2.048, 0.667, 7.874], [3.734, 3.728, 5.941], [0.209, 7.369, 9.933], [0.396, 8.59, 7.657], [4.088, 7.032, 8.351], [5.14, 9.681, 6.822], [4.251, 5.845, 7.264], [1.51, 9.557, 9.875], [4.832, 0.328, 11.904], [8.312, 4.752, 12.433], [10.556, 6.069, 11.991], [3.611, 5.539, 11.631], [7.866, 5.01, 7.552], [4.957, 4.532, 6.625], [5.914, 10.472, 8.024], [8.225, 0.003, 9.27], [1.022, 4.642, 8.515], [4.654, 8.32, 7.561], [6.24, 1.597, 10.199], [6.26, 9.098, 10.21], [7.579, 8.41, 7.853], [7.849, 2.363, 8.291], [9.04, 1.37, 12.354], [9.134, 9.117, 5.78], [6.698, 9.397, 12.809], [1.551, 3.405, 7.603], [7.112, 4.226, 9.958], [1.189, 8.236, 9.005], [3.799, 8.93, 14.509], [10.011, 5.974, 10.485], [4.547, 8.096, 11.811], [7.139, 3.821, 8.371], [4.092, 2.982, 10.868], [9.204, 5.132, 5.409], [2.974, 4.215, 10.949], [6.347, 9.361, 5.747], [3.873, 10.435, 6.149], [2.342, 4.754, 9.516], [5.589, 9.356, 11.687], [7.524, 7.031, 5.666], [6.183, 6.008, 11.745], [1.432, 1.506, 10.54], [2.306, 0.413, 6.291], [3.757, 0.667, 9.671], [7.704, 5.474, 6.003], [7.001, 9.549, 8.847], [0.225, 5.644, 5.796], [2.143, 3.384, 6.061], [7.676, 8.526, 6.227], [5.615, 3.677, 7.842], [6.231, 4.824, 5.597], [2.024, 1.841, 5.558], [4.905, 6.629, 9.643], [8.8, 1.915, 10.834], [0.423, 7.21, 5.34], [0.58, 5.734, 7.39], [1.295, 9.807, 5.625], [1.266, 4.502, 5.232], [0.193, 8.676, 6.065], [4.776, 6.591, 11.264], [7.463, 5.274, 11.155], [7.777, 1.511, 9.682], [8.452, 6.366, 10.418], [7.368, 1.722, 14.773], [2.557, 1.446, 13.074], [4.715, 1.473, 10.703], [10.268, 7.341, 21.518], [1.305, 10.266, 15.535], [8.519, 10.094, 23.291], [6.772, 8.805, 22.911], [5.062, 3.725, 16.199], [3.273, 4.821, 21.328], [3.173, 7.153, 16.061], [5.023, 2.411, 23.35], [5.75, 6.742, 16.827], [4.984, 0.662, 19.687], [8.915, 7.351, 17.703], [10.275, 3.562, 22.916], [1.52, 0.977, 21.817], [6.777, 4.813, 21.331], [1.524, 2.411, 23.345], [10.942, 6.65, 14.676], [5.894, 8.853, 18.416], [8.876, 3.375, 19.116], [10.27, 8.806, 22.91], [10.165, 4.958, 19.109], [5.016, 10.095, 23.286], [8.52, 7.654, 23.338], [5.212, 3.306, 19.078], [5.62, 6.04, 19.635], [3.989, 0.34, 16.844], [8.44, 5.939, 19.765], [8.52, 6.222, 21.811], [10.042, 8.429, 19.005], [8.224, 8.72, 19.557], [7.283, 5.038, 17.645], [1.822, 8.328, 14.956], [7.761, 1.931, 13.194], [3.233, 10.652, 18.814], [5.018, 7.656, 23.337], [5.021, 4.851, 23.283], [3.148, 3.687, 19.387], [5.109, 2.039, 17.253], [1.516, 10.097, 23.282], [5.019, 6.224, 21.811], [6.408, 5.044, 15.81], [6.84, 1.284, 17.782], [8.525, 2.409, 23.352], [5.021, 0.977, 21.823], [1.522, 4.852, 23.279], [6.873, 7.156, 18.552], [6.774, 10.064, 21.333], [3.271, 7.344, 21.513], [6.775, 3.56, 22.918], [3.274, 2.092, 21.529], [10.178, 10.187, 17.936], [6.77, 7.338, 21.521], [11.372, 6.66, 19.402], [3.268, 10.067, 21.328], [10.273, 4.816, 21.328], [3.274, 3.563, 22.914], [6.774, 2.088, 21.536], [6.858, 10.362, 19.187], [8.628, 0.892, 19.772], [10.271, 2.092, 21.532], [8.522, 0.974, 21.824], [3.068, 5.226, 18.331], [3.168, 2.168, 18.164], [11.298, 7.757, 17.0], [3.27, 8.808, 22.907], [8.514, 5.719, 15.244], [6.937, 4.204, 19.371], [1.52, 6.226, 21.806], [8.525, 4.85, 23.286], [10.265, 10.067, 21.331], [10.226, 1.735, 18.918], [2.456, 7.035, 17.919], [1.521, 7.656, 23.333], [8.401, 0.488, 15.165], [1.772, 3.679, 11.867], [10.302, 8.501, 11.988], [8.791, 7.592, 13.34], [10.122, 2.051, 16.8], [5.404, 6.164, 14.403], [10.483, 1.973, 12.751], [9.554, 3.736, 15.973], [2.733, 8.762, 18.732], [9.754, 7.009, 16.08], [1.441, 8.676, 13.11], [10.27, 5.049, 17.067], [10.254, 4.052, 14.408], [1.46, 0.836, 19.668], [7.752, 3.157, 15.523], [4.992, 7.596, 15.326], [5.811, 1.388, 15.066], [3.822, 0.523, 14.543], [10.133, 10.574, 16.115], [11.531, 3.466, 19.317], [7.943, 9.076, 14.157], [9.527, 5.622, 13.582], [9.529, 8.851, 15.502]]}, "notes_on_the_results": {"known_limit": "Where our DFT code holds a lanthanide's 4f shell in the core, it uses pslibrary's PAW files with an added f projector. That projector was set by agreement with VASP, so a repeat in VASP isn't wholly independent. "}, "run_times": ["melt and quench of 2 cells with the learned potential PET-MAD, 64 runs (167 atoms): 1,998 to 6,622 s each on 4 vCPUs (AMD EPYC, Intel Xeon).", "r²SCAN relaxation in our DFT code, 128 runs (167 atoms): 124 to 1,223 s each on 16 vCPUs (AMD EPYC, Intel Xeon).", "HSE06 single point in our DFT code, 4 runs (167 atoms): 518 to 1,206 s each on 16 vCPUs (AMD EPYC, Intel Xeon)."]}